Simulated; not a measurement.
{"formula": "MnFe2Ir5", "space_group": "Pbam", "property": "orbital make-up of the electronic states", "method": {"name": "r²SCAN, with Löwdin's projections of the states", "program": "our DFT code", "known_error": "In our tests on 61 crystals, our DFT code and VASP agreed within 0.05 eV on a centre and 1 point on a share nine times in ten, but another choice of orbitals often changes a share by 10 to 60% of itself, and typically moves a centre by 0.1 eV, or by 0.3 for an early metal's d and 0.7 for a metal's p."}, "notes": ["Our DFT code projects the states on free atoms' orbitals, made orthogonal by Löwdin's method, and our own script averages over energy, so counts and shares are approximate.", "A shell's centre is the mean energy of the middle 80% of its filled states, over all its element's atoms, and its marks are the means around their 10% and 90% points. Its count includes its share of the bonds, so a formally empty shell has one too.", "Energies are from the Fermi level, and states are counted down to −12 eV. A shell may have gaps between its marks, so its centre is a mean and needn't be a level. Weight in a distant band can pull a mark far out, and the centre too.", "Densities of states are of both spins, and are converged to about 5%, except beside narrow peaks and in dips. Those at the Fermi level are averaged over about 0.1 eV, so beside a steep edge they take in its tail.", "The rest of the states lies in shells that aren't named, such as most elements' outer s, or in no orbital, as between the atoms. Most metals' empty p shells aren't projected on, so their neighbours' counts and shares take in part of that weight.", "These states are calculated without spin–orbit coupling, which would split Ir 5d.", "The remaining notes are on the crystal's structure and ground state.", "r²SCAN puts the magnetic metals Cr, Fe and Co too low in energy beside many of their compounds, so one that has been made can seem unstable, most of all where that element is among its competing phases.", "r²SCAN can give a metal moments that are too large, or that the real one lacks, and can choose the wrong order."], "values": {"filled_shells": {"Mn 3d": {"electrons_per_atom": 5.6, "centre_eV": -3.09, "lower_mark_eV": -5.4, "upper_mark_eV": -1.0}, "Fe 3d": {"electrons_per_atom": 6.5, "centre_eV": -3.58, "lower_mark_eV": -5.8, "upper_mark_eV": -1.0}, "Ir 5d": {"electrons_per_atom": 8.0, "centre_eV": -3.48, "lower_mark_eV": -6.2, "upper_mark_eV": -0.8}}, "states_at_the_fermi_level_per_eV_per_atom": 0.65, "mean_states_per_eV_per_atom_in_ranges_from_the_fermi_level": {"−1.5 to 0 eV": 1.03, "−0.3 to 0 eV": 0.74, "0 to 0.3 eV": 0.65, "0 to 1.5 eV": 0.91}, "shares_at_the_fermi_level_percent": {"Ir 5d": 60, "Fe 3d": 21, "Mn 3d": 6, "the rest": 13}, "states_at_the_fermi_level_per_eV_per_atom_of_its_element": {"Mn 3d": 0.32, "Fe 3d": 0.54, "Ir 5d": 0.63}}, "structure": {"cell": {"a": 5.343, "b": 10.634, "c": 3.837}, "sites": [["Mn", "2a", 0, 0, 0], ["Fe", "4h", 0.2317, 0.3694, 0.5], ["Ir", "2c", 0, 0.5, 0], ["Ir", "4g", 0.0218, 0.7514, 0], ["Ir", "4h", 0.2319, 0.1201, 0.5]], "relaxed_in": "r²SCAN", "starting_structure": "a calculated one from the Alexandria database"}, "ground_state": {"method": "r²SCAN", "program": "our DFT code", "energy_above_hull_meV_per_atom": 50, "magnetic_order": "antiferromagnetic"}, "notes_on_the_results": {"notes": ["Within 1.5 eV of the Fermi level the density of states, per eV and atom and averaged over about 0.1 eV, is highest (1.41) at +1.30 eV. Within 1.5 eV of the Fermi level it is lowest (0.63) at +0.10 eV."]}, "run_times": {"this_property": ["Our DFT code, r²SCAN single point with density of states (16 atoms, 252 k-points, 1,428-point k-mesh for the density of states, spin-polarised): 5.7 min on 16 vCPUs (Intel Xeon)."]}}